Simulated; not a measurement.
{"material": "A free film of polar orthorhombic (Pca2₁) HfO2 with (001) faces, 6 layers of cations thick, at its crystal's own lattice, with 2 × (HF taken up) on each face of the cell", "series": ["A free film of polar orthorhombic (Pca2₁) HfO2 with (001) faces, 6 layers of cations thick, at its crystal's own lattice, with both faces ended alike. What changes is the ending.", "A free film of HfO2 with faces that come from the fluorite cube's {100}, 6 layers of cations thick, at its crystal's own lattice, with 2 × (HF taken up) on each face of the cell. What changes is the phase and its face.", "A free film of polar orthorhombic (Pca2₁) HfO2 with (001) faces, 6 layers of cations thick, at its crystal's own lattice, with n × (HF taken up) on each face of the cell. What changes is the number n.", "A free film of a compound in the phase polar orthorhombic (Pca2₁) with (001) faces, 6 layers of cations thick, at its crystal's own lattice, with 2 × (HF taken up) on each face of the cell. What changes is the compound."], "method": "Plane-wave PAW DFT in VASP 6.6.1, with static nuclei and a 600 eV cutoff, on a neutral periodic film of Hf12O24F4H4 with 14 Å of vacuum and a dipole correction. It was cut from the crystal's r²SCAN+rVV10 structure (indexed on a cell of 5.225, 5.015 and 5.038 Å at 90.0°, 90.0° and 90.0°), with a face of 5.015 × 5.225 Å at 90.0°. Energies are on a 2×2 k-mesh that is shifted off Γ. Levels are on a 2×2 one with Γ, which can miss a band's edge, and so are HSE06's energies, as differences from r²SCAN+rVV10's. One-shot HSE06 is HSE06's energy and levels on r²SCAN+rVV10's orbitals, without self-consistency. There is no vibrational energy, substrate or electrode. The learned potential PET-MAD, with an electrostatic term of ours, relaxed 983 arrangements of a face on 1 cut of the crystal, with the inside held, and then 65 whole films. It also relaxed 1 start made from the forms that like films take at another thickness or strain, in a smaller cell or in a like compound. This film comes from such a start. With steps from PET-MAD, r²SCAN+rVV10 relaxed 6 structures, and this is the lowest. The others ended +0.10, +0.19, +0.19, +0.21 and +0.29 eV from it. One that only DFT keeps may have little or no barrier against leaving its phase. No larger cell was searched, and no other phase unless this film or a like one fell into it. Every atom was free, with no symmetry. The other functionals' values are single points on that structure and on its crystal's. By our own marks, a film keeps its phase if at most a twentieth of its middle layers' bonds break, as few are new, and as vectors they lie within 0.35 Å of the crystal's on average. A bond that moves by over 1.2 Å counts as broken.", "known_errors": ["We have no measured energy for this sort of ending.", "The crystals' ionisation energies in HSE06, one-shot or self-consistent, against 9 from photoemission on oxides and GaN: 7% off on average (our mark is 10%), and 3 are too large in size; the changes between them are 71% off (mark 50%), and 24 of 27 go the right way. This missed our marks.", "A search with twice the effort, from another seed, found a lower form, by over 0.02 J/m², in 3 of 34 films with an ending or moved ions that keep their phase. The largest gain was 0.09 J/m², or 8% of their mean surface energy.", "The records give the forms so found, but a film with no such start may have missed as much.", "With hydrogen on the faces, the levels depend on which of several nearly tied arrangements is lowest. In 33 of our first 94 watered films with several forms, those within 0.1 eV of each other differed by over 0.5 eV in the vacuum's step, and by up to 1.9 eV, or 30% of an ionisation energy.", "In PBEsol, Quantum ESPRESSO's energies for each area differ from VASP's by 1.1% on average, in 82 of our bare films.", "On average over the 348 of our bare HfO2 films that had both, one-shot HSE06 differs from self-consistent HSE06 by 0.3% in the energy for each area, +0.05 eV (+0.6%) in the ionisation energy and +0.13 eV (+2.5%) in the gap.", "Another code, our DFT code, with its own PAW files, puts the polar, antipolar and tetragonal crystals' r²SCAN+rVV10 energies over the monoclinic's within 2.1 meV per cation of VASP's, and within 3.5%."], "doubts": ["Some of these results are doubtful; see the notes after them."], "thickness_at_the_crystal's_density_nm": 1.51, "r²SCAN+rVV10_phase": "Of the 42 bonds that its middle has as cut, it has broken 3, and it has made 4 new. As vectors they lie 0.62 Å from the crystal's. The coordination there is 6.8. So it has left its phase, as it was cut. Of the compound's crystals that we calculated, each turned and strained to fit, the nearest to its middle is monoclinic (P2₁/c), with the atoms a root-mean-square 0.07 Å off, and the next is antipolar orthorhombic (Pbca), at 0.38 Å.", "energies": {"about": "The film's energy over that of its crystal and the gases, for the area of its two faces, so it's their mean. The cell takes up 4 HF, as free molecules at 0 K.", "excess_energy_J_per_m2": {"r²SCAN+rVV10": -1.02, "r²SCAN": -1.16, "PBEsol": -1.016, "LDA": -1.303, "one-shot HSE06": -1.085, "HSE06": -1.093}, "the_compound's_usual_phase": "monoclinic (P2₁/c)", "the_film's_energy_over_that_phase's_crystal_and_the_gases_meV_per_cation": {"r²SCAN+rVV10": -233.2, "r²SCAN": -254.5, "PBEsol": -216.9, "LDA": -306.6, "one-shot HSE06": -223.9, "HSE06": -225.4}, "its_own_crystal's_part_of_that_meV_per_cation": {"r²SCAN+rVV10": 44.8, "r²SCAN": 61.7, "PBEsol": 60.0, "LDA": 48.6, "one-shot HSE06": 71.9, "HSE06": 72.4}, "coverage": "7.63 × (HF taken up) per nm²", "energy_of_the_change_from_the_bare_film_eV": {"for": "each (HF taken up)", "r²SCAN+rVV10": -2.38, "r²SCAN": -2.232, "PBEsol": -2.055, "LDA": -2.547, "one-shot HSE06": -2.018, "HSE06": -2.019, "methods_agree_on_the_sign": "yes"}}, "r²SCAN+rVV10_stress": {"about": "The film's stress beyond its crystal's, as the mean of its two faces. It's positive where a face would shrink, and x is along the cell's first axis.", "excess_stress_N_per_m": {"xx": -6.98, "yy": -6.63, "xy": 0.02}}, "r²SCAN+rVV10_polarisation": {"the_crystal's_bound_charge_by_formal_charges": "0.91 e on each face of the cell (56 μC/cm²), positive on the bottom"}, "levels_eV": {"the_top's_vacuum_over_the_bottom's": {"r²SCAN+rVV10": 0.0, "r²SCAN": 0.0, "PBEsol": 0.0, "LDA": 0.0, "HSE06": 0.0}, "about_the_edges": "Against the vacuum beside each face. The film's own edges are its last filled and first empty levels, wherever in the film they lie.", "the_film's_own_edges": {"r²SCAN+rVV10": {"top": {"ionisation_energy": 6.43, "electron_affinity": 1.71}, "bottom": {"ionisation_energy": 6.43, "electron_affinity": 1.71}, "gap": 4.72}, "one-shot HSE06": {"top": {"ionisation_energy": 7.17, "electron_affinity": 1.24}, "bottom": {"ionisation_energy": 7.17, "electron_affinity": 1.24}, "gap": 5.93}, "HSE06": {"top": {"ionisation_energy": 7.16, "electron_affinity": 1.33}, "bottom": {"ionisation_energy": 7.16, "electron_affinity": 1.33}, "gap": 5.83}}}, "r²SCAN+rVV10_structure": {"about": "Coordinations are Hoppe's effective ones, with their weighted bond lengths. An anion's charge is Bader's, with its hydrogens'. A face's anions are those down to 1.2 Å under its outer layer of cations.", "space_group_within_0.05_A": "P2_1/c", "its_cut_leaves_two_like_faces": false, "the_crystal": {"coordination": 6.8, "bond_A": 2.131, "bader_charge_e": 2.66, "anions": ["4 O on 3 cations at 2.10 Å, -1.32 e", "4 O on 4 cations at 2.17 Å, -1.34 e"]}, "layers_of_cations_from_the_top": {"coordination": [6.8, 6.8, 6.8, 6.8, 6.8, 6.8], "bond_A": [2.096, 2.11, 2.109, 2.109, 2.11, 2.096], "bader_charge_e": [2.71, 2.65, 2.65, 2.65, 2.65, 2.71]}, "spacings_between_them_A": [2.796, 2.313, 2.82, 2.313, 2.797], "their_changes_from_the_crystal's_percent": [11.0, -8.2, 11.9, -8.2, 11.0], "each_face's_anions_and_any_foreign_ones_inside": {"top": ["2 F on 2 cations at 2.14 Å, -0.78 e", "2 O on 3 cations at 2.06 Å, -1.28 e", "2 OH on 2 cations at 2.14 Å, -0.65 e"], "bottom": ["2 F on 2 cations at 2.14 Å, -0.78 e", "2 O on 3 cations at 2.06 Å, -1.28 e", "2 OH on 2 cations at 2.14 Å, -0.65 e"]}, "cell_A": [[5.015, 0.0, 0.0], [0.0, 5.225, 0.0], [0.0, 0.0, 30.4]], "fractional_positions": {"H": "0.8190 0.8365 0.7705; 0.1796 0.3364 0.7705; 0.3189 0.1633 0.2295; 0.6791 0.6633 0.2295", "O": "0.9434 0.9503 0.7564; 0.0553 0.4503 0.7564; 0.0476 0.0529 0.6773; 0.9509 0.5529 0.6773; 0.5496 0.2803 0.6595; 0.4488 0.7803 0.6595; 0.9953 0.8226 0.5923; 0.0029 0.3225 0.5923; 0.4950 0.3479 0.5764; 0.5032 0.8478 0.5764; 0.0731 0.9113 0.5109; 0.9249 0.4112 0.5109; 0.5729 0.0891 0.4892; 0.4247 0.5890 0.4891; 0.0031 0.1525 0.4236; 0.9948 0.6525 0.4236; 0.4952 0.1777 0.4077; 0.5028 0.6777 0.4077; 0.0497 0.7202 0.3405; 0.9485 0.2201 0.3405; 0.5475 0.9470 0.3227; 0.4505 0.4469 0.3227; 0.4432 0.0495 0.2436; 0.5548 0.5495 0.2436", "F": "0.5462 0.5573 0.7398; 0.4525 0.0572 0.7398; 0.0457 0.4428 0.2603; 0.9523 0.9428 0.2603", "Hf": "0.2090 0.7484 0.7145; 0.7896 0.2484 0.7144; 0.7105 0.5815 0.6225; 0.2878 0.0815 0.6225; 0.7886 0.0897 0.5464; 0.2094 0.5897 0.5464; 0.7094 0.4106 0.4536; 0.2885 0.9106 0.4536; 0.7876 0.9188 0.3776; 0.2103 0.4188 0.3776; 0.2894 0.7515 0.2856; 0.7087 0.2515 0.2856"}}, "notes_on_the_results": {"doubts": ["This film has left the phase that it was cut from, so its values are those of the lowest form that was found, and its energy for each area isn't that phase's surface energy. ", "The bare film leaves this phase, so the energy of the change from it includes that, and is only rough. "]}, "run_times": ["a crystal's r²SCAN+rVV10 relaxation in VASP, with steps from PET-MAD, 6 runs (12 atoms): 264 to 519 s each on 8 vCPUs (AMD EPYC).", "a search of the faces with the learned potential PET-MAD, 5 runs (36 to 44 atoms): 367 to 597 s each on 16 vCPUs (AMD EPYC, Intel Xeon).", "a film's r²SCAN+rVV10 relaxation in VASP, with steps from PET-MAD, 18 runs (36 to 44 atoms): 478 to 2,202 s each on 16 vCPUs (AMD EPYC, Intel Xeon).", "relaxations with the learned potential PET-MAD, 3 runs (36 to 44 atoms): 39 to 85 s each on 8 vCPUs (AMD EPYC, Intel Xeon).", "a film's single points in VASP, in r²SCAN+rVV10, r²SCAN, PBEsol and the LDA, with Bader's charges by critic2, 2 runs (36 to 44 atoms): 592 to 711 s each on 16 vCPUs (AMD EPYC).", "a film's one-shot HSE06 single point in VASP, after one in r²SCAN+rVV10, 2 runs (36 to 44 atoms): 302 to 504 s each on 16 vCPUs (AMD EPYC).", "a film's HSE06 single point in VASP, after one in r²SCAN+rVV10, 2 runs (36 to 44 atoms): 1,267 to 3,324 s each on 32 vCPUs (AMD EPYC, Intel Xeon).", "a crystal's single points in VASP, in r²SCAN+rVV10, r²SCAN, PBEsol and the LDA, with Bader's charges by critic2, 2 runs (12 atoms): 144 to 257 s each on 8 vCPUs (AMD EPYC).", "a crystal's one-shot HSE06 single point in VASP, after one in r²SCAN+rVV10, 3 runs (12 atoms): 109 to 135 s each on 8 vCPUs (AMD EPYC).", "a crystal's HSE06 single point in VASP, after one in r²SCAN+rVV10 (12 atoms): 427 s on 16 vCPUs (AMD EPYC).", "a crystal's HSE06 single point in VASP, after one in r²SCAN+rVV10, 2 runs (12 atoms): 583 to 599 s each on 32 vCPUs (AMD EPYC).", "a crystal's r²SCAN+rVV10 relaxation in VASP, with steps from PET-MAD, 3 runs (12 to 24 atoms): 415 to 482 s each on 16 vCPUs (AMD EPYC).", "a crystal's single points in VASP, in r²SCAN+rVV10, r²SCAN, PBEsol and the LDA, with Bader's charges by critic2 (12 atoms): 176 s on 16 vCPUs (AMD EPYC).", "a film's relaxation in VASP, with steps from PET-MAD, with no result: 3,354 s on 16 vCPUs (Intel Xeon).", "a molecule's r²SCAN+rVV10 relaxation in VASP, and its single points in the other functionals (2 atoms): 496 s on 16 vCPUs (AMD EPYC)."]}